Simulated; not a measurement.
{"formula": "ScMg2Zn3", "space_group": "P-3m1", "property": "plasma frequency and Fermi velocity", "method": {"name": "r²SCAN", "program": "The DFT code and BoltzTraP2 26.3.1", "known_error": "In our tests on 28 metals, its plasma frequencies missed the measured ones by 13% in the median and were mostly too high, most of all in the magnets Fe and FeSn, at 1.7 and 2.6 times the measured."}, "notes": ["BoltzTraP2 interpolated the bands from 846 irreducible k-points. The sums over the Fermi surface are at 300 K, without spin–orbit coupling. The plasma frequency is Drude's, unscreened. All electrons are taken to have one mean free path λ, which isn't calculated. Correlations that make electrons heavier are left out."], "values": {"plasma_frequency_eV": 4.81, "rms_fermi_velocity_1e5_m_per_s": 7.02, "resistivity_times_mean_free_path_1e-16_ohm_m2": 15.7, "lowest_plasma_frequency_eV": 4.24, "highest_plasma_frequency_eV": 5.07, "resistivity_times_mean_free_path_along_best_axis_1e-16_ohm_m2": 14.2, "resistivity_times_mean_free_path_along_worst_axis_1e-16_ohm_m2": 19.7}, "structure": {"cell": {"a": 4.608, "c": 11.396}, "sites": [["Sc", "2d", "1/3", "2/3", 0.1607], ["Mg", "1a", 0, 0, 0], ["Mg", "1b", 0, 0, 0.5], ["Mg", "2d", "1/3", "2/3", 0.6667], ["Zn", "2c", 0, 0, 0.2508], ["Zn", "2d", "1/3", "2/3", 0.4114], ["Zn", "2d", "1/3", "2/3", 0.915]], "relaxed_in": "r²SCAN", "starting_structure": "a calculated one from the Alexandria database"}, "ground_state": {"method": "r²SCAN", "program": "dft", "energy_above_hull_meV_per_atom": 23, "magnetic_order": "none"}, "notes_on_the_results": {"notes": ["The plasma frequency is 5.07 eV in the ab plane and 4.24 along c, with a root mean square of 4.81. On their own k-mesh, these sums have 0.31 states per eV and atom at the Fermi level.", "The resistivity times λ is 14.2 × 10⁻¹⁶ Ω m² in the ab plane and 19.7 along c, with a harmonic mean of 15.7."]}, "run_times": {"this_property": ["r²SCAN single point with band energies (12 atoms, 243 k-points, bands at 50 k-points): 12 s on 4 vCPUs (AMD EPYC).", "r²SCAN single point with band energies, 6 runs (12 atoms, 243 k-points): from 8 s (bands at 119 k-points) to 26 s (bands at 846 k-points) on 16 vCPUs (AMD EPYC), summing to 95 s.", "BoltzTraP2, band interpolation and Boltzmann transport, 4 runs (12 atoms, 5 bands): from 6 s (50 irreducible k-points) to 8 s (846 irreducible k-points) on 4 vCPUs (AMD EPYC), summing to 27 s.", "Together these used 28 vCPU-minutes."]}}